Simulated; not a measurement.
{"material": "CuZn(110) on Ru-ended RuSi(111) (caesium chloride structure)", "family": "metal films on silicides and a germanide", "design": {"metal": "CuZn(110)", "substrate": "RuSi(111):Ru"}, "interface": "CuZn(110) on Ru-ended RuSi(111) (caesium chloride structure)", "metal_structure": "caesium chloride", "model": "A clean film on a clean face, at 0 K. It is strained to a common cell with at least six of its atoms to a layer, and never to a smaller one or a multiple of that, even where the two lattices match, so it usually meets the face at many different sites. The work of adhesion is the work to part them, or twice the metal's surface energy if that is less. The contact angle follows from it by the Young–Dupré equation.", "method": "r²SCAN+rVV10 with PAW at 450 eV, in the DFT code. The learned potential PET-MAD searched for the face's reconstruction and the film's placing, and DFT relaxed the lowest that it found, with the ceramic's lower half held and the film's outer layers rigid. There is no dipole correction. Each material's crystal and surface energy, and an insulator's band edges, were calculated once beforehand, and aren't among this design's timed runs.", "check_against_measurements": {"summary": "No measurement of wetting was found for these crystals, so the values are unchecked. On insulating oxides and halides, the same method's changes were 0.73 J/m² off, against 0.84 for predicting none.", "properties": {}}, "warnings": ["This face's ending names its highest atoms, or an ionic crystal's highest cation, which needn't make up its whole outer plane.", "The film is perfectly ordered, and none of its elements is let gather at a face. Its contact angle is only formal."], "caution": "Some of these results are doubtful; see the notes after them.", "work_of_adhesion_J_per_m2": 3.04, "work_to_part_J_per_m2": 3.04, "work_to_part_before_sides_relax_J_per_m2": 3.66, "work_to_part_by_PET_MAD_J_per_m2": 2.71, "given_back_as_sides_relax_J_per_m2": {"film": 0.52, "ceramic": 0.1}, "contact_angle_degrees": 28, "metal_surface_energy_J_per_m2": 1.61, "ceramic_surface_energy_mean_of_both_faces_J_per_m2": 2.55, "first_layer_above_highest_ceramic_atom_angstrom": 1.85, "first_layer_to_nearest_ceramic_atom": {"Cu–Ru": {"least_angstrom": 2.45, "mean_angstrom": 2.57, "film_atoms": 10, "film_atoms_near_the_least": 10, "near_means_within_angstrom": 0.35}, "Cu–Si": {"least_angstrom": 2.44, "mean_angstrom": 2.87, "film_atoms": 10, "film_atoms_near_the_least": 5, "near_means_within_angstrom": 0.35}, "Zn–Ru": {"least_angstrom": 2.44, "mean_angstrom": 2.58, "film_atoms": 10, "film_atoms_near_the_least": 10, "near_means_within_angstrom": 0.35}, "Zn–Si": {"least_angstrom": 2.6, "mean_angstrom": 3.05, "film_atoms": 10, "film_atoms_near_the_least": 5, "near_means_within_angstrom": 0.35}}, "in_the_top_angstrom_of_a_cell_of_the_bare_face": "1 Ru and 1 Si", "area_angstrom2": 117.2, "film_principal_strains": [0.0428, -0.0592], "angle_as_laid_between_film_shortest_in_plane_bond_and_face_shortest_repeat_degrees": 4.0, "k_mesh": [3, 2, 1], "crystals": ["RuSi is indexed in Pm-3m, with a = 2.908 Å, as DFT relaxed it. It started from the Materials Project's entry mp-381, which PET-MAD relaxed first.", "CuZn is indexed in Pm-3m, with a = 2.906 Å, as DFT relaxed it. It started from the Crystallography Open Database's entry 9008814, which PET-MAD relaxed first."], "structure_relaxed_by_PET_MAD": {"cell_angstrom": [[-4.113, -7.123, 0.0], [14.394, -3.562, 0.0], [0.0, 0.0, 26.682]], "elements": ["Ru", "Ru", "Ru", "Ru", "Ru", "Ru", "Ru", "Ru", "Si", "Si", "Si", "Si", "Si", "Si", "Si", "Si", "Ru", "Ru", "Ru", "Ru", "Ru", "Ru", "Ru", "Ru", "Si", "Si", "Si", "Si", "Si", "Si", "Si", "Si", "Ru", "Ru", "Ru", "Ru", "Ru", "Ru", "Ru", "Ru", "Si", "Si", "Si", "Si", "Si", "Si", "Si", "Si", "Ru", "Ru", "Ru", "Ru", "Ru", "Ru", "Ru", "Ru", "Si", "Si", "Si", "Si", "Si", "Si", "Si", "Si", "Ru", "Ru", "Ru", "Ru", "Ru", "Ru", "Ru", "Ru", "Si", "Si", "Si", "Si", "Si", "Si", "Si", "Si", "Zn", "Zn", "Zn", "Zn", "Zn", "Zn", "Zn", "Zn", "Zn", "Zn", "Cu", "Cu", "Cu", "Cu", "Cu", "Cu", "Cu", "Cu", "Cu", "Cu", "Zn", "Zn", "Zn", "Zn", "Zn", "Zn", "Zn", "Zn", "Zn", "Zn", "Cu", "Cu", "Cu", "Cu", "Cu", "Cu", "Cu", "Cu", "Cu", "Cu", "Zn", "Zn", "Zn", "Zn", "Zn", "Zn", "Zn", "Zn", "Zn", "Zn", "Cu", "Cu", "Cu", "Cu", "Cu", "Cu", "Cu", "Cu", "Cu", "Cu", "Zn", "Zn", "Zn", "Zn", "Zn", "Zn", "Zn", "Zn", "Zn", "Zn", "Cu", "Cu", "Cu", "Cu", "Cu", "Cu", "Cu", "Cu", "Cu", "Cu"], "positions_angstrom": [[8.204, -2.47, 12.772], [2.117, -5.859, 12.9], [8.306, -9.492, 12.937], [6.11, -6.01, 12.918], [4.092, -2.272, 12.882], [-2.002, -6.086, 12.827], [10.29, -5.856, 12.83], [-0.132, -2.376, 12.903], [0.105, -7.074, 12.173], [-2.127, -3.671, 12.387], [4.085, -7.175, 12.335], [2.011, -3.5, 12.322], [0.006, -0.022, 12.275], [8.239, -7.097, 12.322], [6.082, -3.616, 12.434], [10.352, -3.519, 12.189], [2.073, -8.286, 11.219], [0.003, -4.734, 11.21], [6.192, -8.338, 11.23], [4.13, -4.712, 11.205], [2.008, -1.259, 11.192], [10.308, -8.311, 11.224], [8.181, -4.786, 11.193], [12.338, -4.718, 11.171], [8.223, -2.386, 10.407], [2.067, -5.919, 10.485], [8.238, -9.496, 10.494], [6.151, -5.927, 10.498], [4.118, -2.385, 10.476], [-2.058, -5.93, 10.456], [10.272, -5.944, 10.46], [-0.017, -2.38, 10.474], [-0.009, -7.13, 9.602], [-2.058, -3.558, 9.576], [4.127, -7.12, 9.596], [2.055, -3.578, 9.556], [0.008, 0.01, 9.574], [8.226, -7.142, 9.583], [6.169, -3.546, 9.567], [10.267, -3.564, 9.576], [2.056, -8.311, 8.771], [0.0, -4.749, 8.771], [6.169, -8.311, 8.771], [4.113, -4.749, 8.771], [2.056, -1.187, 8.771], [10.282, -8.311, 8.771], [8.225, -4.749, 8.771], [12.338, -4.749, 8.771], [8.226, -2.374, 7.965], [2.056, -5.936, 7.965], [8.226, -9.498, 7.965], [6.169, -5.936, 7.965], [4.113, -2.374, 7.965], [-2.056, -5.936, 7.965], [10.282, -5.936, 7.965], [0.0, -2.374, 7.965], [0.0, -7.124, 7.002], [-2.056, -3.562, 7.002], [4.113, -7.124, 7.002], [2.057, -3.562, 7.002], [0.0, -0.0, 7.002], [8.226, -7.124, 7.002], [6.169, -3.562, 7.002], [10.282, -3.562, 7.002], [2.057, -8.311, 6.351], [0.0, -4.749, 6.351], [6.169, -8.311, 6.351], [4.113, -4.749, 6.351], [2.057, -1.188, 6.351], [10.282, -8.311, 6.351], [8.226, -4.749, 6.351], [12.338, -4.749, 6.351], [8.226, -2.375, 5.5], [2.057, -5.936, 5.5], [8.226, -9.498, 5.5], [6.169, -5.936, 5.5], [4.113, -2.375, 5.5], [-2.056, -5.936, 5.5], [10.282, -5.936, 5.5], [0.0, -2.375, 5.5], [-2.279, -8.362, 14.262], [-5.39, -12.005, 14.896], [0.629, -9.386, 15.295], [-2.797, -12.569, 15.262], [3.836, -9.739, 15.205], [-0.069, -13.195, 14.77], [6.424, -11.003, 14.739], [3.046, -13.853, 15.156], [9.205, -11.405, 14.81], [5.606, -14.499, 14.776], [-3.864, -10.114, 15.301], [-3.572, -6.042, 14.89], [-1.356, -10.79, 14.677], [-0.151, -7.176, 14.576], [1.867, -11.497, 15.012], [2.231, -8.195, 13.973], [4.123, -11.935, 13.981], [6.021, -8.519, 14.024], [7.867, -13.408, 14.78], [8.147, -9.161, 15.383], [-2.365, -10.642, 17.1], [-1.896, -6.562, 16.827], [0.255, -11.119, 17.022], [1.051, -7.406, 16.984], [3.404, -12.11, 17.005], [3.882, -8.046, 17.045], [6.123, -12.743, 16.811], [6.483, -8.535, 16.962], [-5.483, -9.707, 17.084], [9.738, -9.652, 17.132], [-3.498, -8.324, 17.004], [7.241, -14.991, 16.897], [-0.907, -8.772, 17.057], [-4.297, -12.036, 17.159], [2.262, -9.837, 17.111], [-1.26, -12.942, 17.136], [5.104, -10.451, 17.15], [1.324, -13.329, 16.952], [7.714, -10.964, 17.034], [4.477, -14.481, 17.137], [-2.179, -8.609, 19.126], [-5.675, -11.814, 19.126], [0.7, -9.321, 19.126], [-2.796, -12.527, 19.126], [3.579, -10.034, 19.126], [0.083, -13.239, 19.126], [6.458, -10.746, 19.126], [2.962, -13.952, 19.126], [9.336, -11.458, 19.126], [5.841, -14.664, 19.126], [-3.927, -10.212, 19.126], [-3.31, -6.294, 19.126], [-1.048, -10.924, 19.126], [-0.431, -7.006, 19.126], [1.831, -11.636, 19.126], [2.448, -7.718, 19.126], [4.71, -12.349, 19.126], [5.326, -8.431, 19.126], [7.588, -13.061, 19.126], [8.205, -9.143, 19.126], [-2.488, -10.568, 21.182], [-1.871, -6.65, 21.182], [0.391, -11.28, 21.182], [1.008, -7.362, 21.182], [3.27, -11.993, 21.182], [3.887, -8.075, 21.182], [6.149, -12.705, 21.182], [6.766, -8.787, 21.182], [-5.366, -9.856, 21.182], [9.645, -9.499, 21.182], [-3.619, -8.253, 21.182], [7.28, -15.02, 21.182], [-0.74, -8.965, 21.182], [-4.236, -12.171, 21.182], [2.139, -9.678, 21.182], [-1.357, -12.883, 21.182], [5.018, -10.39, 21.182], [1.522, -13.595, 21.182], [7.897, -11.102, 21.182], [4.401, -14.308, 21.182]]}, "structure_relaxed_by_DFT": {"cell_angstrom": [[-4.113, -7.123, 0.0], [14.394, -3.562, 0.0], [0.0, 0.0, 26.682]], "elements": ["Ru", "Ru", "Ru", "Ru", "Ru", "Ru", "Ru", "Ru", "Si", "Si", "Si", "Si", "Si", "Si", "Si", "Si", "Ru", "Ru", "Ru", "Ru", "Ru", "Ru", "Ru", "Ru", "Si", "Si", "Si", "Si", "Si", "Si", "Si", "Si", "Ru", "Ru", "Ru", "Ru", "Ru", "Ru", "Ru", "Ru", "Si", "Si", "Si", "Si", "Si", "Si", "Si", "Si", "Ru", "Ru", "Ru", "Ru", "Ru", "Ru", "Ru", "Ru", "Si", "Si", "Si", "Si", "Si", "Si", "Si", "Si", "Ru", "Ru", "Ru", "Ru", "Ru", "Ru", "Ru", "Ru", "Si", "Si", "Si", "Si", "Si", "Si", "Si", "Si", "Zn", "Zn", "Zn", "Zn", "Zn", "Zn", "Zn", "Zn", "Zn", "Zn", "Cu", "Cu", "Cu", "Cu", "Cu", "Cu", "Cu", "Cu", "Cu", "Cu", "Zn", "Zn", "Zn", "Zn", "Zn", "Zn", "Zn", "Zn", "Zn", "Zn", "Cu", "Cu", "Cu", "Cu", "Cu", "Cu", "Cu", "Cu", "Cu", "Cu", "Zn", "Zn", "Zn", "Zn", "Zn", "Zn", "Zn", "Zn", "Zn", "Zn", "Cu", "Cu", "Cu", "Cu", "Cu", "Cu", "Cu", "Cu", "Cu", "Cu", "Zn", "Zn", "Zn", "Zn", "Zn", "Zn", "Zn", "Zn", "Zn", "Zn", "Cu", "Cu", "Cu", "Cu", "Cu", "Cu", "Cu", "Cu", "Cu", "Cu"], "positions_angstrom": [[8.177, -2.428, 12.757], [2.104, -5.855, 12.868], [8.266, -9.499, 12.908], [6.145, -6.023, 12.885], [4.113, -2.29, 12.873], [-2.013, -6.087, 12.823], [10.307, -5.84, 12.822], [-0.12, -2.375, 12.886], [0.08, -7.086, 12.149], [-2.115, -3.669, 12.34], [4.089, -7.12, 12.204], [2.023, -3.493, 12.327], [-0.008, -0.019, 12.26], [8.267, -7.104, 12.249], [6.09, -3.636, 12.346], [10.316, -3.522, 12.142], [2.064, -8.28, 11.194], [-0.008, -4.721, 11.186], [6.185, -8.344, 11.206], [4.128, -4.717, 11.193], [2.016, -1.265, 11.186], [10.298, -8.313, 11.216], [8.186, -4.764, 11.194], [12.353, -4.719, 11.151], [8.223, -2.38, 10.391], [2.051, -5.912, 10.458], [8.242, -9.5, 10.464], [6.16, -5.925, 10.466], [4.112, -2.379, 10.455], [-2.058, -5.928, 10.444], [10.278, -5.947, 10.447], [-0.012, -2.375, 10.448], [-0.02, -7.127, 9.606], [-2.066, -3.558, 9.572], [4.13, -7.114, 9.604], [2.06, -3.585, 9.548], [0.019, 0.018, 9.573], [8.227, -7.138, 9.591], [6.169, -3.544, 9.564], [10.263, -3.57, 9.577], [2.056, -8.311, 8.771], [0.0, -4.749, 8.771], [6.169, -8.311, 8.771], [4.113, -4.749, 8.771], [2.056, -1.187, 8.771], [10.282, -8.311, 8.771], [8.225, -4.749, 8.771], [12.338, -4.749, 8.771], [8.226, -2.374, 7.965], [2.056, -5.936, 7.965], [8.226, -9.498, 7.965], [6.169, -5.936, 7.965], [4.113, -2.374, 7.965], [-2.056, -5.936, 7.965], [10.282, -5.936, 7.965], [0.0, -2.374, 7.965], [0.0, -7.124, 7.002], [-2.056, -3.562, 7.002], [4.113, -7.124, 7.002], [2.057, -3.562, 7.002], [0.0, -0.0, 7.002], [8.226, -7.124, 7.002], [6.169, -3.562, 7.002], [10.282, -3.562, 7.002], [2.057, -8.311, 6.351], [0.0, -4.749, 6.351], [6.169, -8.311, 6.351], [4.113, -4.749, 6.351], [2.057, -1.188, 6.351], [10.282, -8.311, 6.351], [8.226, -4.749, 6.351], [12.338, -4.749, 6.351], [8.226, -2.375, 5.5], [2.057, -5.936, 5.5], [8.226, -9.498, 5.5], [6.169, -5.936, 5.5], [4.113, -2.375, 5.5], [-2.056, -5.936, 5.5], [10.282, -5.936, 5.5], [0.0, -2.375, 5.5], [-2.28, -8.38, 14.306], [-5.404, -11.983, 14.87], [0.684, -9.359, 15.263], [-2.824, -12.546, 15.19], [3.809, -9.764, 15.177], [-0.053, -13.288, 14.702], [6.454, -11.0, 14.71], [3.047, -13.855, 15.104], [9.231, -11.411, 14.798], [5.593, -14.451, 14.764], [-3.839, -10.126, 15.258], [-3.618, -5.992, 14.814], [-1.259, -10.826, 14.705], [-0.187, -7.176, 14.57], [1.823, -11.498, 14.928], [2.257, -8.117, 13.99], [4.139, -11.926, 13.981], [5.996, -8.536, 14.036], [7.871, -13.393, 14.74], [8.158, -9.145, 15.33], [-2.37, -10.661, 17.065], [-1.93, -6.558, 16.724], [0.259, -11.121, 16.959], [1.018, -7.388, 16.955], [3.396, -12.07, 16.921], [3.903, -8.051, 16.984], [6.141, -12.729, 16.729], [6.516, -8.544, 16.936], [-5.472, -9.726, 17.025], [9.74, -9.631, 17.074], [-3.514, -8.324, 16.956], [7.239, -14.983, 16.857], [-0.956, -8.766, 16.916], [-4.291, -12.079, 17.107], [2.246, -9.806, 17.084], [-1.246, -12.954, 17.024], [5.12, -10.448, 17.083], [1.343, -13.336, 16.888], [7.75, -10.974, 16.986], [4.472, -14.438, 17.085], [-2.178, -8.609, 19.046], [-5.673, -11.814, 19.046], [0.701, -9.321, 19.046], [-2.794, -12.526, 19.046], [3.58, -10.033, 19.046], [0.084, -13.239, 19.046], [6.459, -10.746, 19.046], [2.963, -13.951, 19.046], [9.338, -11.458, 19.046], [5.842, -14.664, 19.046], [-3.925, -10.211, 19.046], [-3.308, -6.294, 19.046], [-1.046, -10.924, 19.046], [-0.43, -7.006, 19.046], [1.832, -11.636, 19.046], [2.449, -7.718, 19.046], [4.711, -12.348, 19.046], [5.328, -8.43, 19.046], [7.59, -13.061, 19.046], [8.207, -9.143, 19.046], [-2.486, -10.568, 21.102], [-1.869, -6.65, 21.102], [0.393, -11.28, 21.102], [1.01, -7.362, 21.102], [3.272, -11.992, 21.102], [3.889, -8.074, 21.102], [6.151, -12.705, 21.102], [6.768, -8.787, 21.102], [-5.365, -9.855, 21.102], [9.646, -9.499, 21.102], [-3.617, -8.252, 21.102], [7.282, -15.02, 21.102], [-0.738, -8.965, 21.102], [-4.234, -12.17, 21.102], [2.141, -9.677, 21.102], [-1.355, -12.883, 21.102], [5.02, -10.39, 21.102], [1.524, -13.595, 21.102], [7.899, -11.102, 21.102], [4.403, -14.307, 21.102]]}, "notes_on_the_results": {"warnings": ["The first layer has been pulled out of shape. For 1 of its 10 Cu, the nearest atom of the film's other layers is 3.29 Å away, against 2.53 Å as it was laid. Parting the film just behind that layer wasn't calculated."]}, "run_times": ["search of a film's placings with PET-MAD (160 atoms): 406 s on 16 vCPUs (AMD EPYC).", "r²SCAN+rVV10 relaxation of a slab, 6 runs (80 to 160 atoms): 46 to 1,465 s each on 16 vCPUs (AMD EPYC)."]}